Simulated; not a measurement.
{"formula": "GdPoCl", "space_group": "P4/nmm", "property": "orbital make-up of the electronic states", "method": {"name": "r²SCAN+rVV10, with Löwdin's projections of the states", "program": "our DFT code", "known_error": "In our tests on 61 crystals, our DFT code and VASP agreed within 0.05 eV on a centre and 1 point on a share nine times in ten, but another choice of orbitals often changes a share by 10 to 60% of itself, and typically moves a centre by 0.1 eV, or by 0.3 for an early metal's d and 0.7 for a metal's p."}, "notes": ["Our DFT code projects the states on free atoms' orbitals, made orthogonal by Löwdin's method, and our own script averages over energy, so counts and shares are approximate.", "A shell's centre is the mean energy of the middle 80% of its filled states, over all its element's atoms, and its marks are the means around their 10% and 90% points. Its count includes its share of the bonds, so a formally empty shell has one too.", "r²SCAN puts Gd's filled 4f states about 3 eV too high, and its empty ones too low.", "Energies are from the valence-band top, and states are counted down to −12 eV, or −17 for Gd 5d, Po 6p and Cl 3p. A shell may have gaps between its marks, so its centre is a mean and needn't be a level. Weight in a distant band can pull a mark far out, and the centre too.", "The shares of the highest filled and the lowest empty state are means over any states that are degenerate with them. Those within 0.3 eV can differ, since a flatter band nearby can outweigh that state.", "The rest of the states lies in shells that aren't named, such as most elements' outer s, or in no orbital, as between the atoms. Most metals' empty p shells aren't projected on, so their neighbours' counts and shares take in part of that weight.", "The d shell of Gd is wide enough to take in part of the neighbours' states, so its weight in the filled states can be too high.", "These states are calculated without spin–orbit coupling, which would split Gd 4f and Po 6p, and could mix or swap the make-up of the band edges.", "The remaining notes are on the crystal's structure and ground state.", "Nearly all the compounds of Po from which the hull is built are copies of like elements' compounds, so a missing competing phase is likelier than usual.", "The ground state's two gaps alone don't show whether spin–orbit coupling has inverted the bands.", "Without spin–orbit coupling, the gap in r²SCAN+rVV10 of a compound of Pb, Bi or Po can be far wider than the real one, as it is in PbTe and Bi₂Te₃.", "With spin–orbit coupling a gap in r²SCAN+rVV10 is usually too narrow, unless the bands are inverted, so it needn't be nearer the real one than the gap without.", "r²SCAN+rVV10 can choose the wrong magnetic order, or give one to a crystal that really has none."], "structure": {"origin_choice": 2, "cell": {"a": 4.434, "c": 8.208}, "sites": [["Gd", "2c", 0.25, 0.25, 0.2311], ["Po", "2c", 0.25, 0.25, 0.6337], ["Cl", "2a", 0.75, 0.25, 0]], "relaxed_in": "r²SCAN+rVV10", "starting_structure": "a guess, made by putting other elements into another crystal's structure, with its cell estimated from like compounds, by learned potentials and a fit to DFT's volumes"}, "values": {"filled_shells": {"Gd 5d": {"electrons_per_atom": 1.7, "centre_eV": null, "lower_mark_eV": null, "upper_mark_eV": -0.9}, "Gd 4f": {"electrons_per_atom": 7.1, "centre_eV": -5.98, "lower_mark_eV": -6.1, "upper_mark_eV": -5.8}, "Po 6p": {"electrons_per_atom": 4.5, "centre_eV": -2.08, "lower_mark_eV": -3.8, "upper_mark_eV": -0.7}, "Cl 3p": {"electrons_per_atom": 5.4, "centre_eV": -5.16, "lower_mark_eV": -6.5, "upper_mark_eV": -3.3}}, "shares_within_0.3_eV_of_the_valence_band_top_percent": {"Po 6p": 78, "Gd 5d": 10, "Gd 4f": 6, "Cl 3p": 3, "the rest": 3}, "shares_within_0.3_eV_of_the_conduction_band_bottom_percent": {"Gd 5d": 47, "Gd 4f": 46, "Po 6p": 1, "the rest": 6}, "shares_of_the_highest_filled_state_percent": {"Po 6p": 83, "Gd 4f": 8, "Gd 5d": 3, "Cl 3p": 2, "the rest": 3}, "shares_of_the_lowest_empty_state_percent": {"Gd 5d": 79, "Gd 4f": 12, "the rest": 9}}, "ground_state": {"method": "r²SCAN+rVV10", "program": "our DFT code", "energy_above_hull_meV_per_atom": 0, "magnetic_order": "antiferromagnetic"}, "notes_on_the_results": {"notes": ["Part of Gd 5d lies far down, among the s bands, which pull its lower mark down to −9.5 eV, and can pull its centre too, which comes out at −3.24 eV, so neither is given as a value."]}, "run_times": {"this_property": ["Our DFT code, r²SCAN+rVV10 single point with density of states (12 atoms, 112 k-points, 637-point k-mesh for the density of states, spin-polarised): 2.5 min on 16 vCPUs (Intel Xeon)."]}}